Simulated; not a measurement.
{"formula": "Sc9HfAl2", "space_group": "P4/mmm", "property": "magnetic ground state among collinear orders", "method": {"name": "r²SCAN", "program": "dft", "known_error": "On metals with no moment on V to Ni or in an f shell in our tests, it told rightly whether a magnet has a net moment or is an antiferromagnet in 4 of 7, gave moments to 7 of 18 that have no magnetic order, and made weak magnets' moments several times too large. Its competing phases and elements may have used any of our builds. Put on one zero, their energies agreed within 0.13 meV per atom in nine of ten, but about one magnetic run in fifty ended in another state."}, "notes": ["The moments are spins alone, and a site's is that within a sphere whose radius is about 0.4 of its atom's shortest bond.", "A label such as Sc1 counts that element's sites, in the structure's order.", "The values with spin–orbit coupling rest on a further run, with no atom moved and the spins started along c. All the others leave it out.", "r²SCAN can give a metal moments that are too large, or that the real one lacks, and can choose the wrong order."], "caution": "Some of these results are doubtful; see the notes after them.", "values": {"magnetic_order": "antiferromagnetic", "kind_of_order_is_decided_in_this_method": true, "net_moment_μB_per_formula_unit": 0.0, "site_moments_μB": {"Sc1": [0.14, -0.14], "Sc3": [0.5, -0.5], "Sc4": [0.19, -0.19], "Hf": [0.2, -0.2]}, "with_spin_orbit": {"sizes_of_spin_moments_μB": {"Sc": {"from": 0.0, "to": 0.5}, "Hf": 0.2}}, "without_it_on_the_same_k_points": {"sizes_of_spin_moments_μB": {"Sc": {"from": 0.0, "to": 0.5}, "Hf": 0.23}}, "list_of_orders": [{"order": "the ground state's order (spins opposed in all of the Sc3–Sc3 pairs at 4.35 Å, none at 4.47 Å, none of the Hf–Sc3 pairs at 5.58 Å and none of the Sc3–Sc4 pairs at 7.27 Å)", "energy_meV_per_magnetic_atom": -7.9}, {"order": "spins opposed in all of the Sc3–Sc3 pairs at 4.35 Å, none at 4.47 Å and all of the Sc3–Sc4 pairs at 7.27 Å (0.4 μB on only half of the Sc and 0.1 μB on Hf)", "energy_meV_per_magnetic_atom": -5.2}, {"order": "spins opposed in none of the Sc3–Sc3 pairs at 4.35 Å, none at 4.47 Å and all of the Hf–Sc3 pairs at 5.58 Å (0.4 μB on only half of the Sc)", "energy_meV_per_magnetic_atom": 0}]}, "structure": {"cell": {"a": 4.472, "c": 13.549}, "sites": [["Sc", "1a", 0, 0, 0], ["Sc", "2e", 0, 0.5, 0.5], ["Sc", "2g", 0, 0, 0.3395], ["Sc", "4i", 0, 0.5, 0.1708], ["Hf", "1c", 0.5, 0.5, 0], ["Al", "2h", 0.5, 0.5, 0.3367]], "relaxed_in": "r²SCAN", "starting_structure": "a calculated one from the Alexandria database"}, "ground_state": {"method": "r²SCAN", "program": "dft", "energy_above_hull_meV_per_atom": 68}, "notes_on_the_results": {"notes": ["By their coarse meshes of k-points, the list's energies can be several meV off.", "Spins are opposed in all of the Sc3–Sc3 pairs at 4.35 Å and in none at 4.47 Å. The spins form (001) layers 4.3 to 9.2 Å apart, two up and two down.", "This is the lowest state found from 14 collinear starts. The list's distances and energies, per magnetic atom, are from rougher runs with fewer k-points, on the structure relaxed from parallel spins. With the full k-points, and relaxed only where that promised a gain, this state lies 8.0 meV per magnetic atom below parallel spins. Relaxing this order promised next to no gain, so its structure is the one to which the parallel start relaxed. The list leaves out further states, from +29 up. The atoms that count as magnetic here are 2/9 of the Sc."]}}